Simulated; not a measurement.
{"material": "amorphous SiO₂/largely crystalline HfO₂ with an oxide layer of 50% Bi and 50% Ca", "family": "dipole layers between amorphous silica and largely crystalline hafnia", "design": {"dopant": "Ca", "codopant": "Bi", "share": 50}, "added_cations_1e14_per_cm2": {"Bi": 3.63, "Ca": 3.63}, "method": "Learned potentials made this structure. NEP89 quenched the two films, and PET-MAD relaxed them, and then, with every mass set to 25 u, melted the middle of the stack at 5000 K, held it at 3200 K for 4.5 ps, cooled it to 1400 K in 9 ps and then to 100 K, and relaxed it. r²SCAN at 500 eV (PAW, Γ point, dipole correction) then relaxed it for up to 12 steps, towards 0.12 eV/Å. Atoms tagged 0 stayed where the potentials put them, and those tagged 2 moved as one body. The undoped stacks' and crystalline oxides' values were calculated beforehand in the DFT code, with the same PAW files. A threshold shift is the vacuum step of a blank, which is the same stack with a layer of HfO₂, less this stack's.", "check_against_measurements": "This method missed its check: for six elements, differences between mean shifts were 0.32 V off, where 0.25 was allowed and predicting no change gives 0.44. That supports a large change's direction, and not its size. The other quantities are unchecked. No measured shift was compared for Bi. No measured shift was compared for Ca.", "limits": "There is no silicon channel, gate metal or fixed charge, and the layer was put at the interface by hand. The potentials have no explicit long-range electrostatics. PET-MAD's energies favour large dipoles more than r²SCAN's do, so it probably exaggerates differences between layers. The slab's free faces can set its gap. The melt's height is fixed by an assumed volume for each oxide, which the added thickness mostly repeats.", "note": "This is one small glass. Its step scatters from glass to glass by 0.6 to 1.2 V, depending on the layer, so only the mean of many is a prediction. A state's shares are as the DFT code divides it among the atoms, and another division would give other shares.", "zero_of_the_shifts": "The blank only adds HfO₂ to HfO₂, which should shift nothing, yet its vacuum step lies 0.26 ± 0.05 V from that of the stack with no layer, for an unknown cause. So the zero of these shifts is unsure by about that much, and those from the blank were mostly more negative than the measured ones.", "threshold_shift_of_all_cells_V": {"mean": -0.897, "standard_error": 0.081, "cells": 127, "mean_from_the_stack_with_no_layer": -0.626}, "r2SCAN": {"vacuum_step_hafnia_less_silica_eV": 0.416, "slab_gap_eV": 3.54, "highest_filled_state_shares": {"O": 0.95, "Si": 0.0, "Hf": 0.05, "Bi": 0.0, "Ca": 0.0}, "lowest_empty_state_shares": {"O": 0.54, "Si": 0.11, "Hf": 0.02, "Bi": 0.3, "Ca": 0.03}, "threshold_shift_V": -1.645, "largest_force_left_eV_per_angstrom": 0.064, "dopants": {"Bi": {"effective_coordination_number": 3.23, "oxygen_bond_angstrom": 2.123, "share_of_its_oxygens_on_Si": 0.09, "share_of_its_oxygens_on_Hf": 0.55}, "Ca": {"effective_coordination_number": 4.69, "oxygen_bond_angstrom": 2.362, "share_of_its_oxygens_on_Si": 0.07, "share_of_its_oxygens_on_Hf": 0.71}}, "Si_O_Si_bridges": 47, "oxygens_on_one_Si": 2, "O_O_bonds": 0}, "structure_from_the_learned_potentials": {"cell_angstrom": [10.5, 10.5, 29.0], "elements": "O Si O O Si Si O O O O O Si O Si O Si O O Si O O O O Si Si O Si O Si O Si O O O Si Si O O Si O O O Si O Si O Si Si Si O O O Si Si O O O Si O O O O O O O Si O O O O O O O O O Hf Hf O O O O O O O O Hf O O O O O O O Hf O O O O O O Hf Hf O O O O Hf O Hf Hf O O O Hf Hf O O O O Hf O O O Hf O Hf O O O Hf Hf Hf O Hf O Hf O Hf Hf Hf Hf O O Hf O O Bi O O Bi O O Ca Ca O Bi O Ca Ca Bi O O", "tags": "100000110010011000101101101111001010101110010001001100001110001000001010212211122222122112221212211112211111122111121221112122222222221111221111111111111111111111", "positions_angstrom": [[8.386, 9.511, 9.549], [5.124, 1.172, 6.145], [5.323, 3.706, 8.483], [8.865, 1.651, 5.848], [7.66, 2.62, 6.367], [10.136, 1.412, 6.818], [7.536, 1.969, 12.342], [3.665, 0.565, 10.235], [8.237, 4.099, 6.114], [4.528, 6.225, 8.489], [10.353, 9.173, 11.821], [8.641, 9.618, 7.975], [7.549, 8.554, 5.123], [3.363, 1.189, 11.698], [2.949, 2.745, 11.743], [0.167, 6.698, 8.509], [8.772, 8.165, 7.273], [3.753, 8.69, 8.95], [2.912, 9.989, 9.282], [9.89, 0.076, 7.696], [1.036, 3.35, 9.95], [4.856, 1.118, 12.417], [0.75, 8.021, 7.713], [9.772, 7.662, 11.473], [0.804, 10.307, 11.137], [2.434, 0.303, 8.009], [7.286, 8.84, 10.538], [8.144, 7.808, 11.441], [2.186, 3.911, 10.901], [3.317, 4.524, 9.928], [5.025, 7.752, 8.533], [9.002, 6.321, 5.304], [6.124, 1.821, 10.2], [10.246, 2.674, 7.846], [8.316, 3.388, 11.805], [6.013, 2.256, 8.68], [9.629, 3.885, 12.675], [3.163, 4.462, 7.086], [10.254, 2.476, 9.562], [1.534, 4.899, 12.005], [6.689, 10.037, 11.461], [3.552, 1.296, 5.765], [1.809, 5.321, 6.783], [3.832, 1.85, 15.479], [9.44, 5.14, 6.333], [1.423, 5.681, 8.336], [2.34, 0.419, 6.399], [0.231, 5.083, 13.02], [8.935, 7.883, 5.664], [7.305, 10.165, 7.25], [1.628, 9.436, 10.068], [7.198, 4.526, 11.873], [4.047, 4.688, 8.478], [1.264, 8.144, 6.164], [5.156, 1.198, 7.783], [0.493, 4.634, 6.063], [6.157, 8.032, 9.692], [6.321, 1.115, 11.633], [8.919, 3.052, 10.299], [9.471, 5.82, 7.81], [0.996, 1.225, 5.993], [10.416, 8.448, 5.26], [10.135, 6.595, 12.647], [2.024, 6.709, 5.917], [6.22, 2.295, 5.655], [6.49, 9.203, 6.202], [7.465, 2.416, 7.971], [5.609, 8.139, 7.058], [10.294, 7.09, 10.032], [2.268, 9.375, 5.876], [0.043, 1.019, 10.332], [5.518, 10.246, 5.467], [4.408, 5.025, 23.827], [3.003, 5.005, 20.039], [6.893, 10.274, 22.059], [8.368, 3.274, 23.446], [9.333, 6.768, 19.716], [5.498, 8.515, 20.203], [7.965, 6.781, 18.158], [1.643, 3.271, 22.06], [4.41, 8.523, 23.823], [6.89, 3.275, 22.064], [9.615, 3.283, 21.859], [4.411, 1.524, 23.824], [0.158, 6.67, 18.108], [5.778, 5.025, 22.354], [4.368, 10.276, 21.867], [3.0, 8.607, 19.81], [7.957, 3.245, 18.165], [1.643, 6.771, 22.063], [1.968, 1.519, 23.874], [9.663, 1.526, 23.812], [8.211, 8.488, 20.034], [0.529, 5.021, 22.345], [0.28, 10.386, 18.396], [7.222, 8.525, 23.875], [1.968, 5.019, 23.875], [0.277, 1.614, 20.214], [2.996, 1.581, 19.835], [5.54, 10.274, 18.295], [1.469, 1.65, 18.493], [0.532, 8.52, 22.343], [4.364, 6.776, 21.868], [5.537, 4.933, 20.13], [8.265, 5.016, 19.958], [0.233, 3.354, 18.265], [6.844, 1.436, 18.381], [8.81, 9.103, 15.167], [6.751, 8.482, 18.514], [0.533, 1.52, 22.342], [7.223, 1.523, 23.874], [7.111, 1.138, 16.226], [6.53, 5.1, 16.387], [9.346, 10.211, 19.796], [4.201, 3.278, 19.659], [1.968, 8.522, 23.874], [2.698, 3.464, 17.966], [6.892, 6.774, 22.064], [1.645, 10.272, 22.057], [1.525, 5.054, 18.676], [8.245, 1.459, 19.909], [5.43, 6.752, 18.297], [9.661, 5.026, 23.82], [9.321, 3.254, 19.733], [9.663, 8.522, 23.815], [8.369, 6.772, 23.447], [4.363, 3.279, 21.869], [9.616, 6.775, 21.858], [7.221, 5.024, 23.877], [3.114, 3.27, 23.453], [8.369, 10.272, 23.444], [5.78, 1.523, 22.352], [9.619, 10.275, 21.858], [3.115, 10.27, 23.45], [0.26, 8.45, 20.112], [6.818, 4.997, 18.436], [5.528, 1.558, 20.174], [4.069, 6.814, 19.747], [3.115, 6.77, 23.453], [5.781, 8.524, 22.352], [4.15, 10.318, 19.711], [8.103, 10.128, 18.128], [0.272, 5.068, 20.24], [1.457, 8.481, 18.354], [4.685, 4.519, 14.234], [1.205, 1.442, 16.306], [2.788, 0.086, 15.803], [0.661, 5.078, 14.562], [2.66, 6.724, 18.166], [5.165, 6.539, 15.772], [6.273, 8.397, 16.422], [5.463, 3.121, 18.079], [9.726, 0.142, 16.429], [10.031, 7.225, 15.737], [6.121, 6.973, 13.896], [5.418, 5.53, 12.57], [0.992, 8.747, 16.414], [5.757, 3.006, 15.661], [2.262, 3.419, 15.501], [6.891, 9.79, 14.987], [2.801, 10.365, 17.952], [1.975, 0.4, 12.193]]}, "structure_after_r2SCAN": {"cell_angstrom": [10.5, 10.5, 29.0], "elements": "O Si O O Si Si O O O O O Si O Si O Si O O Si O O O O Si Si O Si O Si O Si O O O Si Si O O Si O O O Si O Si O Si Si Si O O O Si Si O O O Si O O O O O O O Si O O O O O O O O O Hf Hf O O O O O O O O Hf O O O O O O O Hf O O O O O O Hf Hf O O O O Hf O Hf Hf O O O Hf Hf O O O O Hf O O O Hf O Hf O O O Hf Hf Hf O Hf O Hf O Hf Hf Hf Hf O O Hf O O Bi O O Bi O O Ca Ca O Bi O Ca Ca Bi O O", "tags": "100000110010011000101101101111001010101110010001001100001110001000001010212211122222122112221212211112211111122111121221112122222222221111221111111111111111111111", "positions_angstrom": [[8.388, 9.498, 9.539], [5.124, 1.172, 6.145], [5.323, 3.706, 8.483], [8.865, 1.651, 5.848], [7.66, 2.62, 6.367], [10.136, 1.412, 6.818], [7.54, 1.936, 12.315], [3.646, 0.565, 10.223], [8.237, 4.099, 6.114], [4.528, 6.225, 8.489], [10.36, 9.148, 11.816], [8.641, 9.618, 7.975], [7.549, 8.554, 5.123], [3.362, 1.176, 11.698], [2.919, 2.723, 11.731], [0.167, 6.698, 8.509], [8.772, 8.165, 7.273], [3.753, 8.69, 8.95], [2.902, 9.982, 9.283], [9.89, 0.076, 7.696], [1.044, 3.291, 9.906], [4.866, 1.105, 12.364], [0.75, 8.021, 7.713], [9.762, 7.646, 11.477], [0.802, 10.279, 11.133], [2.434, 0.303, 8.009], [7.288, 8.811, 10.52], [8.142, 7.788, 11.417], [2.169, 3.874, 10.863], [3.3, 4.485, 9.895], [5.025, 7.752, 8.533], [9.002, 6.321, 5.304], [6.128, 1.816, 10.183], [10.246, 2.674, 7.846], [8.29, 3.358, 11.744], [6.013, 2.256, 8.68], [9.614, 3.854, 12.578], [3.163, 4.462, 7.086], [10.246, 2.437, 9.554], [1.508, 4.898, 11.906], [6.674, 10.022, 11.398], [3.552, 1.296, 5.765], [1.809, 5.321, 6.783], [3.943, 1.644, 14.953], [9.44, 5.14, 6.333], [1.423, 5.681, 8.336], [2.34, 0.419, 6.399], [0.219, 5.033, 12.941], [8.935, 7.883, 5.664], [7.305, 10.165, 7.25], [1.62, 9.418, 10.052], [7.162, 4.468, 11.765], [4.047, 4.688, 8.478], [1.264, 8.144, 6.164], [5.156, 1.198, 7.783], [0.493, 4.634, 6.063], [6.162, 8.008, 9.673], [6.326, 1.094, 11.603], [8.898, 3.0, 10.247], [9.471, 5.82, 7.81], [0.996, 1.225, 5.993], [10.416, 8.448, 5.26], [10.116, 6.551, 12.617], [2.024, 6.709, 5.917], [6.22, 2.295, 5.655], [6.49, 9.203, 6.202], [7.465, 2.416, 7.971], [5.609, 8.139, 7.058], [10.289, 7.092, 10.023], [2.268, 9.375, 5.876], [0.035, 0.987, 10.33], [5.518, 10.246, 5.467], [4.531, 4.866, 23.254], [3.123, 4.848, 19.471], [7.015, 10.115, 21.486], [8.49, 3.115, 22.873], [9.464, 6.61, 19.165], [5.616, 8.36, 19.638], [8.142, 6.645, 17.534], [1.765, 3.112, 21.487], [4.533, 8.364, 23.25], [7.012, 3.116, 21.49], [9.738, 3.124, 21.286], [4.533, 1.365, 23.25], [0.31, 6.508, 17.589], [5.9, 4.866, 21.78], [4.49, 10.117, 21.293], [3.118, 8.445, 19.266], [8.102, 3.1, 17.588], [1.765, 6.612, 21.489], [2.091, 1.36, 23.3], [9.785, 1.367, 23.239], [8.335, 8.325, 19.482], [0.652, 4.862, 21.772], [0.414, 10.24, 17.842], [7.345, 8.366, 23.301], [2.09, 4.86, 23.302], [0.401, 1.465, 19.638], [3.124, 1.414, 19.242], [5.679, 10.114, 17.746], [1.59, 1.487, 17.926], [0.655, 8.361, 21.77], [4.487, 6.617, 21.295], [5.668, 4.759, 19.553], [8.386, 4.874, 19.377], [0.376, 3.193, 17.696], [6.97, 1.289, 17.83], [8.807, 8.929, 14.641], [6.889, 8.337, 17.982], [0.655, 1.361, 21.769], [7.346, 1.364, 23.3], [7.178, 1.005, 15.7], [6.585, 4.981, 15.824], [9.474, 10.06, 19.229], [4.328, 3.118, 19.093], [2.091, 8.363, 23.301], [2.851, 3.312, 17.397], [7.014, 6.615, 21.491], [1.768, 10.112, 21.484], [1.66, 4.896, 18.105], [8.376, 1.305, 19.334], [5.585, 6.588, 17.777], [9.784, 4.867, 23.246], [9.459, 3.102, 19.162], [9.785, 8.364, 23.241], [8.491, 6.613, 22.874], [4.485, 3.12, 21.295], [9.738, 6.616, 21.285], [7.343, 4.865, 23.304], [3.236, 3.111, 22.879], [8.491, 10.113, 22.871], [5.902, 1.364, 21.779], [9.741, 10.116, 21.285], [3.238, 10.111, 22.877], [0.383, 8.299, 19.542], [6.953, 4.831, 17.873], [5.65, 1.409, 19.6], [4.184, 6.66, 19.2], [3.237, 6.611, 22.879], [5.903, 8.365, 21.778], [4.277, 10.153, 19.149], [8.241, 9.958, 17.553], [0.393, 4.899, 19.663], [1.581, 8.322, 17.806], [4.547, 4.399, 13.885], [1.337, 1.265, 15.741], [2.892, -0.112, 15.255], [0.682, 4.976, 14.453], [2.816, 6.574, 17.59], [5.144, 6.423, 15.403], [6.323, 8.226, 15.929], [5.603, 2.971, 17.51], [9.89, -0.083, 15.843], [9.916, 7.018, 15.466], [5.929, 6.914, 13.435], [5.268, 5.408, 12.227], [1.003, 8.581, 15.892], [5.848, 2.857, 15.14], [2.456, 3.289, 15.027], [6.913, 9.654, 14.538], [2.929, 10.155, 17.382], [1.977, 0.374, 12.181]]}, "run_times": ["melt and quench of 2 cells with the learned potential PET-MAD, 64 runs (162 atoms): 3,067 to 6,773 s each on 4 vCPUs (AMD EPYC, Intel Xeon).", "r²SCAN relaxation, 128 runs (162 atoms): 112 to 903 s each on 16 vCPUs (AMD EPYC, Intel Xeon).", "HSE06 single point, 4 runs (162 atoms): 463 to 796 s each on 16 vCPUs (AMD EPYC)."]}